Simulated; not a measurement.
{"title": "On bare monoclinic ZrO₂(-111), one Zr atom takes 3 dmae", "sort": "removal by an acid", "process": "A model of a step in thermal atomic layer etching. Materials and reagents are varied systematically, so this pair needn't be a known or workable etch.", "surface": "bare monoclinic ZrO₂(-111). The reacting atom is one of the top Zr atoms, chosen for its low coordination. It starts with 6 O as neighbours.", "notation": "Each energy is that of its equation's right side less the left, so it's negative where energy is released. What isn't in square brackets is a gas. dmae is 2-dimethylaminoethoxide.", "series": [{"series": "On oxides, a metal atom takes 3 dmae", "what_changes": "the surface", "here": "bare monoclinic ZrO₂(-111)"}, {"series": "On bare monoclinic ZrO₂(-111), one Zr atom takes 3 of an anionic ligand", "what_changes": "the ligand", "here": "dmae"}, {"series": "On bare monoclinic ZrO₂(-111), one Zr atom takes one dmae after another", "what_changes": "their number", "here": 3}], "method": {"slab": "The slab was cut from the bulk crystal, with 3 trilayers, of which the lowest is held. Its back is bare and relaxed. For this record DFT relaxed all but the 36 held atoms of the slab's 108 (Zr₃₆O₇₂), in a periodic cell of 11.97 by 12.18 Å at 114° (1.33 nm²) that is 27.5 Å high.", "dft": "Plane-wave PAW DFT in our DFT code, with a cutoff of 570 eV (around which the plane waves fade out), the Γ point alone, Gaussian smearing of 0.02 eV and a dipole correction. Each gas is one molecule in a box, at the same cutoff. Structures were converged on r²SCAN+rVV10's own forces, to 0.03 eV/Å unless a doubt says otherwise, by our optimiser, in which a learned potential only chooses the next point. Each energy is then a single point with a search for lower electronic states, magnetic ones included. The values in HSE06-D3(BJ), rev-vdW-DF2, RPBE and ωB97M-V are such single points on r²SCAN+rVV10's structures, and not those methods' own minima or saddles. RPBE has no dispersion term, so can put a state that dispersion binds, as it does a large adsorbed molecule, far too high.", "search": "Each changed surface was searched with the potential PET-MAD-S 1.6, learned from r²SCAN without spin, with D3(BJ) added, in 624 to 768 relaxations from random starts, short hot dynamics, ligands placed anew, hops of anions and hops of protons. Only forms in which every ligand is whole and bonded to the reacting atom, and no other metal atom has moved by over 1.6 Å, were counted. Those counts include a deeper search, from new starts and with more moves of anions, for the surface with 2 dmae on its Zr atom and 2 H on its O atoms and the surface with 3 dmae on its Zr atom and 3 H on its O atoms. For the surface with 3 dmae on its Zr atom and 3 H on its O atoms, DFT also relaxed a form that was found from another start, or on the matching slab of Hf. More starts were then made from these states' forms and their relatives' (with other ligands, or more or fewer, on this slab or a like one), and most were first relaxed and ranked with a second learned potential. Such a start led DFT to the given form of [the surface with 2 dmae on its Zr atom and 2 H on its O atoms]. This record's counts and times leave out that ranking, and the starts that weren't kept. Molecules' shapes and spins were searched with the learned potential OrbMol-v2. DFT relaxed the lowest one or few of each, and its own lowest is given. A lower form may exist."}, "known_errors": ["This sort missed our check against whether acetylacetone etches oxide powders continuously, a little or not at all, which tests only an order. Over 9 cases, the energy of an atom's whole removal from one flat face in r²SCAN+rVV10 put 7 of 20 like pairs (35%) in the measured order, where the mark was 75% and chance gives 50%. So these energies alone don't tell which oxides an acid etches. No other acid was tested. Split afterwards, 4 of 6 pairs of one valence were right, but only 3 of the other 14. The likely reason is that these energies lack the entropy of the gas that is used up, and so favour a metal that takes more ligands.", "A search with twice the effort and another seed led DFT to a form of one of the changed surfaces over 0.1 eV lower in 11 of 46 repeated cases (by up to 1.33 eV). Those repeats were made without any deeper search. On halides, slabs with 1.5 to 2.1 times the atoms changed 12 cases' energies by 0.076 eV on average (2.1% of their mean size), and by at most 0.22. VASP, on the same structures and where it found the same total moments, changed 26 cases' energies by 0.035 eV on average (1.3% of their mean size), and by at most 0.18. A finer k-mesh changed 24 cases' energies by 0.007 eV on average (0.2% of their mean size), and by at most 0.08.", "With two or more ligands on the atom, one search alone can miss a far lower form. ", "Molecules and crystals passed our check of the changes between like cases, against measured or tabulated enthalpies, which include the vibrations that these energies lack. r²SCAN+rVV10's mean errors, with their shares of the enthalpies' mean size, were 0.17 eV (5%) for 19 sublimations of halides, 0.10 eV (9%) for 13 gaseous dimers and adducts, 0.31 eV (33%) for 9 gas reactions that each exchange two to four F for Cl (half of it from InF₃ alone) and 0.33 eV (35%) for 4 reactions that form gaseous acetylacetonates. In the first two groups its values mostly lie above the enthalpies. On r²SCAN+rVV10's structures the four shares were 4, 8, 50 and 52% in HSE06-D3(BJ); 11, 10, 39 and 46% in rev-vdW-DF2; 43, 42, 41 and 53% in RPBE; 4, 5, 35 and 24% in ωB97M-V.", "Energies are electronic ones, extrapolated to no smearing, with no zero-point, thermal or entropy terms and no spin–orbit coupling. They hold for this slab and coverage, and the slab's size wasn't varied for this case.", "These are differences between minima. No barrier was calculated, nor any decomposition of the ligands, and each gas is the one written molecule, though some would condense or form larger ones."], "doubts": ["Some of these results are doubtful; see the notes after them."], "values": [{"quantity": "energy to take up the last ligand from its acid", "definition": "[the surface with 2 dmae on its Zr atom and 2 H on its O atoms] + Hdmae → [the surface with 3 dmae on its Zr atom and 3 H on its O atoms]", "eV": {"r²SCAN+rVV10": -1.08, "HSE06-D3(BJ)": -0.96, "rev-vdW-DF2": -0.78, "RPBE": 0.94, "ωB97M-V": -1.22}, "agreement": "The 4 methods with dispersion agree on the sign, and span 0.44 eV, or 41% of r²SCAN+rVV10's value. RPBE, without dispersion, has the opposite sign to r²SCAN+rVV10."}], "notes": ["With 2 dmae, 1 of the surface's own O has changed site. That state's energy includes this, on which the methods can differ much.", "In the search for the surface with 3 dmae on its Zr atom and 3 H on its O atoms, the learned potential met a form 0.47 eV below the given one, in which a ligand was no longer bonded to the reacting atom, and which DFT didn't calculate. That form was passed over, so the state may be metastable.", "With 3 dmae, 2 of the surface's own O have changed site. That state's energy includes this, on which the methods can differ much."], "states": {"about": "All of these are r²SCAN+rVV10's, unless a key names another method. An atom's number is its place in the cell, and a bonded neighbour is any atom within about 1.3 times the sum of the covalent radii. A slab's gap and edges are those of the whole thin slab at its k-points, surface states and underside included, so they aren't the material's own. The dipole is the whole cell's, and is positive where its positive end is on top. Numbers differ from state to state. Positions are those of the reacting atom, its ligands and their bonded neighbours, or of the atoms around a vacancy, with the vacuum along +z.", "each": [{"state": "the starting surface", "formula": "Zr₃₆O₇₂", "bonded_neighbours_Å": {"Zr99": "O106 1.98, O75 2.00, O96 2.13, O78 2.26, O105 2.27, O102 2.28"}, "bonds_that_tie_it_to_the_surface_Å": {"Zr99": [1.98, 2.0, 2.13, 2.26, 2.27, 2.28]}, "bader_charges_e": {"Zr99": 2.65}, "gap_eV": {"r²SCAN+rVV10": 4.17, "HSE06-D3(BJ)": 5.26}, "band_edges_from_the_vacuum_eV": {"r²SCAN+rVV10": {"highest_filled": -6.88, "lowest_empty": -2.71}, "HSE06-D3(BJ)": {"highest_filled": -7.57, "lowest_empty": -2.31}}, "dipole_e_Å": 0.0, "positions_Å": "O75 -0.26 2.79 12.31; O78 -3.07 3.64 12.66; O96 0.11 5.24 13.88; Zr99 -1.19 3.55 13.91; O102 -2.42 1.66 14.27; O105 -2.34 5.45 14.36; O106 0.34 2.67 14.81"}, {"state": "the surface with 2 dmae on its Zr atom and 2 H on its O atoms", "formula": "Zr₃₆C₈H₂₂N₂O₇₄", "other_starts_relaxed_by_dft_lie_higher_by_eV": [0.21, 0.36, 0.4, 0.43, 0.48, 0.63], "bonded_neighbours_Å": {"Zr99": "O111 1.98, O96 2.08, O75 2.15, O78 2.19, O127 2.26, O105 2.27, O102 2.30", "H109": "O108 1.00", "H110": "O106 0.96"}, "bonds_that_tie_it_to_the_surface_Å": {"Zr99": [2.08, 2.15, 2.19, 2.27, 2.3]}, "ligands'_bonds_to_metal_atoms_Å": ["dmae: O111–Zr99 1.98, N114–Zr89 2.64", "dmae: O127–Zr82 2.14, O127–Zr99 2.26, N130–Zr88 2.55"], "rise_from_its_starting_place_Å": 0.1, "bader_charges_e": {"Zr99": 2.71, "O111": -1.24, "N114": -1.06, "O127": -1.26, "N130": -1.06, "sum over the ligands": -1.29}, "gap_eV": {"r²SCAN+rVV10": 4.1, "HSE06-D3(BJ)": 5.23}, "dipole_e_Å": 0.88}, {"state": "the surface with 3 dmae on its Zr atom and 3 H on its O atoms", "formula": "Zr₃₆C₁₂H₃₃N₃O₇₅", "other_starts_relaxed_by_dft_lie_higher_by_eV": [0.31, 0.31, 0.31, 0.38], "bonded_neighbours_Å": {"Zr99": "O144 2.04, O106 2.05, O105 2.12, O75 2.13, O78 2.24, O109 2.29, O126 2.56", "H125": "O96 0.96", "H142": "O108 0.97", "H143": "O104 0.97"}, "bonds_that_tie_it_to_the_surface_Å": {"Zr99": [2.05, 2.12, 2.13, 2.24]}, "ligands'_bonds_to_metal_atoms_Å": ["dmae: O109–Zr82 2.15, O109–Zr99 2.29", "dmae: O126–Zr89 2.33, O126–Zr92 2.33, O126–Zr99 2.56, N129–Zr92 2.59", "dmae: O144–Zr99 2.04, N147–Zr93 2.65"], "rise_from_its_starting_place_Å": 0.14, "bader_charges_e": {"Zr99": 2.69, "O109": -1.24, "N112": -1.03, "O126": -1.25, "N129": -1.07, "O144": -1.23, "N147": -1.05, "sum over the ligands": -2.05}, "gap_eV": {"r²SCAN+rVV10": 3.62, "HSE06-D3(BJ)": 4.71}, "band_edges_from_the_vacuum_eV": {"r²SCAN+rVV10": {"highest_filled": -4.99, "lowest_empty": -1.37}, "HSE06-D3(BJ)": {"highest_filled": -5.66, "lowest_empty": -0.95}}, "dipole_e_Å": 1.01, "positions_Å": "O75 -0.28 2.65 12.47; O78 -2.92 3.59 12.66; Zr82 1.51 1.78 13.22; Zr89 -4.33 2.19 13.43; Zr92 -1.73 -0.47 13.70; Zr93 -1.12 7.12 13.71; O96 2.97 6.87 15.22; Zr99 -1.17 3.77 14.05; O104 -4.28 3.76 14.96; O105 -2.32 5.54 14.19; O106 0.17 5.31 13.97; O108 -5.34 6.33 14.97; O109 0.68 2.76 14.95; C110 1.46 3.42 15.92; C111 1.19 3.02 17.36; N112 1.58 1.67 17.73; C113 3.01 1.44 17.62; C114 1.13 1.38 19.08; H115 1.29 4.50 15.86; H116 2.52 3.26 15.71; H117 0.12 3.13 17.56; H118 1.72 3.77 18.00; H119 3.59 2.11 18.29; H120 3.34 1.59 16.60; H121 3.23 0.41 17.91; H122 1.60 2.05 19.83; H123 0.05 1.51 19.15; H124 1.38 0.35 19.35; H125 2.55 7.67 15.55; O126 -2.40 1.59 14.59; C127 -2.80 1.29 15.95; C128 -1.63 0.73 16.71; N129 -1.34 -0.65 16.26; C130 0.03 -1.03 16.62; C131 -2.25 -1.58 16.93; H132 -3.64 0.57 15.92; H133 -3.15 2.19 16.44; H134 -1.82 0.75 17.79; H135 -0.76 1.35 16.50; H136 0.21 -2.04 16.25; H137 0.74 -0.32 16.19; H138 0.17 -1.02 17.71; H139 -2.03 -2.61 16.62; H140 -2.10 -1.52 18.02; H141 -3.28 -1.37 16.69; H142 -5.48 5.56 15.53; H143 -3.49 3.80 15.51; O144 -1.62 3.83 16.05; C145 -1.96 4.80 16.99; C146 -0.93 5.91 17.15; N147 -1.11 7.15 16.36; C148 -2.40 7.77 16.71; C149 -0.04 8.06 16.80; H150 -2.95 5.24 16.78; H151 -2.05 4.31 17.97; H152 -0.93 6.22 18.21; H153 0.06 5.52 16.93; H154 -3.23 7.25 16.22; H155 -2.39 8.80 16.39; H156 -2.55 7.73 17.80; H157 -0.01 8.96 16.20; H158 0.92 7.55 16.70; H159 -0.17 8.31 17.87"}, {"state": "Hdmae", "formula": "C₄H₁₁NO", "bonded_neighbours_Å": {"H1": "O2 0.97"}, "bader_charges_e": {"H1": 0.57, "O2": -1.14, "N5": -1.05}}]}, "notes_on_the_results": {"doubts": ["In the surface with 2 dmae on its Zr atom and 2 H on its O atoms the ligands come within 2.6 Å of their periodic images, so its energy is that of a crowded layer.", "In the surface with 3 dmae on its Zr atom and 3 H on its O atoms the ligands come within 2.4 Å of their periodic images, so its energy is that of a crowded layer."]}, "run_times": ["r²SCAN+rVV10 relaxation in our DFT code, with the learned potential PET-MAD choosing the steps, 13 runs (108 to 159 atoms): 32 to 194 s each on 16 vCPUs (AMD EPYC, Intel Xeon, Intel Xeon 6975P-C).", "r²SCAN+rVV10 single point in our DFT code, with a search for lower electronic states, 13 runs (108 to 159 atoms): 66 to 406 s each on 16 vCPUs (AMD EPYC, AMD EPYC 9755, Intel Xeon, Intel Xeon 6975P-C).", "search for low forms with the learned potential PET-MAD and D3(BJ), 6 runs (111 to 159 atoms): 1,703 to 6,578 s each on 16 vCPUs (AMD EPYC, Intel Xeon).", "search for low forms with the learned potential PET-MAD and D3(BJ), 2 runs (108 to 111 atoms): 1,792 to 2,085 s each on 32 vCPUs (AMD EPYC, Intel Xeon).", "rev-vdW-DF2 single point in our DFT code, with a search for lower electronic states, 3 runs (108 to 159 atoms): 32 to 106 s each on 16 vCPUs (AMD EPYC, AMD EPYC 9755).", "RPBE single point in our DFT code, with a search for lower electronic states, 3 runs (108 to 159 atoms): 24 to 96 s each on 16 vCPUs (AMD EPYC, AMD EPYC 9755, Intel Xeon).", "HSE06-D3(BJ) single point in our DFT code, with a search for lower electronic states (108 atoms): 20 s on one H200.", "ωB97M-V single point in our DFT code, with a search for lower electronic states (108 atoms): 36 s on one H200.", "HSE06-D3(BJ) single point in our DFT code, with a search for lower electronic states, 2 runs (142 to 159 atoms): 20 to 21 s each on one H100.", "ωB97M-V single point in our DFT code, with a search for lower electronic states, 2 runs (142 to 159 atoms): 46 to 48 s each on one H100.", "search for a molecule's low forms with the learned potential OrbMol-v2 (17 atoms): 43 s on 8 vCPUs (AMD EPYC).", "r²SCAN+rVV10 relaxation of a molecule in our DFT code, with the learned potential OrbMol-v2 choosing the steps (17 atoms): 22 s on 16 vCPUs (AMD EPYC).", "r²SCAN+rVV10 single point of a molecule in our DFT code, with a search for lower electronic states (17 atoms): 51 s on 8 vCPUs (AMD EPYC).", "rev-vdW-DF2 single point of a molecule in our DFT code, with a search for lower electronic states (17 atoms): 31 s on 8 vCPUs (AMD EPYC).", "RPBE single point of a molecule in our DFT code, with a search for lower electronic states (17 atoms): 18 s on 8 vCPUs (AMD EPYC).", "HSE06-D3(BJ) single point of a molecule in our DFT code, with a search for lower electronic states (17 atoms): 17 s on one H200.", "ωB97M-V single point of a molecule in our DFT code, with a search for lower electronic states (17 atoms): 19 s on one H200."]}